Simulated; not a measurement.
{"formula": "SnP4O12", "space_group": "Pbcn", "property": "Bader charges", "method": {"name": "r²SCAN, with Bader's analysis of the density", "program": "our DFT code", "known_error": "In our tests on over 100 crystals, our DFT code's and VASP's mean charges of an element differed by 0.01 e in the median, and by about 0.3 e at most, in perchlorates, where our DFT code's match a calculation with all the electrons."}, "notes": ["Sites are numbered by element in the order of the structure's list, and are given only where an element's atoms differ by 0.05 e or more.", "A Bader charge is not an oxidation state: in a salt it's usually smaller, and in an alloy it also counts how the atoms share the space.", "Our own script averages the atoms' charges, and gives any maximum of the density on a bond between two like atoms of a non-metal or metalloid to those atoms.", "The values leave out spin–orbit coupling.", "The remaining notes are on the crystal's structure and ground state.", "The gap in r²SCAN is typically 20 to 30% too narrow, by our tests."], "structure": {"cell": {"a": 13.205, "b": 7.893, "c": 9.172}, "sites": [["Sn", "4c", 0, 0.1621, 0.25], ["P", "8d", 0.1498, 0.3339, 0.0028], ["P", "8d", 0.1475, 0.0422, 0.5178], ["O", "8d", 0.0675, 0.0328, 0.6346], ["O", "8d", 0.0708, 0.3295, 0.1224], ["O", "8d", 0.1201, 0.1521, 0.3895], ["O", "8d", 0.1353, 0.436, 0.8732], ["O", "8d", 0.1749, 0.1391, 0.9602], ["O", "8d", 0.2462, 0.1164, 0.5886]], "relaxed_in": "r²SCAN", "starting_structure": "a calculated one from the Materials Project"}, "values": {"mean_charges_e": {"Sn": 2.78, "P": 3.88, "O": -1.53}, "charges_of_unlike_sites_e": {"P1": 3.85, "P2": 3.91, "O1": -1.5, "O2": -1.48, "O3": -1.49, "O4": -1.49, "O5": -1.6, "O6": -1.58}, "mean_basin_volumes_Å3": {"Sn": 9.4, "P": 2.9, "O": 17.0}}, "ground_state": {"method": "r²SCAN", "program": "our DFT code", "energy_above_hull_meV_per_atom": 19, "magnetic_order": "none"}, "notes_on_the_results": {"notes": ["The basins leave out 6% of the cell, where the density is under 0.001 electrons per bohr³."]}, "run_times": {"this_property": ["Our DFT code, r²SCAN single point with Bader charges (68 atoms, 54 k-points): 56 s on 16 vCPUs (Intel Xeon)."]}}